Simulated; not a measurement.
{"formula": "YIr2", "space_group": "Fd-3m", "property": "relaxed structure and ground state", "method": {"name": "MS2", "program": "VASP 6.6.1", "in_general": "The crystal is relaxed with density functional theory in VASP, a plane-wave PAW code, using MS2, a meta-GGA functional, with spin. DFT starts from a learned potential's guess (PET-MAD or PET-OMat) where that lies near the starting structure, and from the starting structure too where the guess goes far. A few collinear magnetic orders are tried wherever a moment survives, and the relaxation keeps the starting symmetry unless such an order lowers it. All this is at 0 K, for perfectly ordered crystals, without zero-point energy, spin–orbit coupling, a Hubbard U or long-range dispersion forces. VASP gives the energies, forces and stresses, and our own optimiser moves the atoms and the cell, with the stress corrected for the finite cutoff. In our tests, runs on one structure settled in states up to 0.17 eV per atom apart, and volumes were up to 8% too small."}, "values": {"volume_Å3_per_atom": 17.58, "density_g_per_cm3": 14.91, "formation_energy_eV_per_atom": -0.76, "band_gap_eV": 0.0, "magnetic_order": "none"}, "structure": {"origin_choice": 2, "cell": {"a": 7.5}, "sites": [["Y", "8a", 0.125, 0.125, 0.125], ["Ir", "16d", 0.5, 0.5, 0.5]], "relaxed_in": "MS2", "starting_structure": "a measured one from the Crystallography Open Database", "before_relaxation": {"space_group": "Fd-3m", "origin_choice": 2, "cell": {"a": 7.5}, "sites": [["Y", "8a", 0.125, 0.125, 0.125], ["Ir", "16d", 0.5, 0.5, 0.5]]}}, "measured": ["Measured at an unlisted temperature: a = 7.500 Å (Compton and Matthias, Acta Crystallographica 12, 651, 1959; COD 2310885). The relaxed volume is the same."], "notes_on_the_results": {"notes": ["Relaxed YIr₂: space group Fd-3m, 6 atoms in the primitive cell, 17.58 Å³ per atom, 14.91 g/cm³", "Neighbours: Y has 12 Ir at 3.11 Å and 4 Y at 3.25 Å. Ir has 6 Ir at 2.65 Å and 6 Y at 3.11 Å [icosahedron].", "Formation energy: −0.760 eV per atom, from hcp Y (space group P6_3/mmc, ferromagnetic in MS2, unlike the real metal) and fcc Ir (space group Fm-3m).", "Magnetism: no moments. No lower state came from starting with parallel spins.", "Band gap (MS2): none, so it is a metal. The density of states at the Fermi level, averaged over about 0.1 eV, is 0.54 per eV per atom."]}, "run_times": {"this_calculation": ["VASP, MS2 single point, 4 runs (6 atoms): from 63 s (6×6×6 k-mesh, light settings) to 2.0 min (432 k-points) on 4 vCPUs (AMD EPYC), summing to 6.2 min.", "The learned potential PET-OMat, finite-difference Hessian to precondition DFT's relaxation (6 atoms): 12 s on 4 vCPUs (AMD EPYC).", "VASP, MS2 relaxation (6 atoms, 6×6×6 k-mesh, 3 steps): 4.4 min on 4 vCPUs (AMD EPYC).", "VASP, MS2 single point with band energies (6 atoms, 432 k-points, bands at 45 k-points): 4.5 min on 4 vCPUs (AMD EPYC).", "Together these used 61 vCPU-minutes."]}}